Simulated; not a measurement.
{"formula": "MgCo2Ga", "space_group": "P4/mmm", "property": "altermagnetism and spin splitting", "method": {"name": "r²SCAN", "program": "dft", "known_error": "Its classing of a given order agreed with a second analysis for all 137 antiferromagnets in our tests, so it is as sure as the calculated order and structure."}, "notes": ["The remaining notes are on the crystal's structure and ground state.", "r²SCAN puts the magnetic metals Cr, Fe and Co too low in energy beside many of their compounds, so one that has been made can seem unstable, most of all where that element is among its competing phases.", "r²SCAN can give a metal moments that are too large, or that the real one lacks, and can choose the wrong order."], "caution": "The crystal's structure or ground state is in some doubt; see the notes after the results.", "structure": {"cell": {"a": 2.985, "c": 5.874}, "sites": [["Mg", "1a", 0, 0, 0], ["Co", "2h", 0.5, 0.5, 0.2756], ["Ga", "1b", 0, 0, 0.5]], "relaxed_in": "r²SCAN", "starting_structure": "a calculated one from the Alexandria database"}, "values": {"is_altermagnet": false, "largest_spin_moment_within_a_sphere_μB": 1.33}, "ground_state": {"method": "r²SCAN", "program": "dft", "energy_above_hull_meV_per_atom": 161, "magnetic_order": "antiferromagnetic"}, "notes_on_the_results": {"notes": ["In the calculated order, spins are opposed in all of the Co–Co pairs at 2.64 Å and in half at 2.99 Å. The real crystal's pattern can be another.", "It isn't an altermagnet, since a translation takes one spin's atoms to the other's, which makes the two spins' bands the same at every k-point. None of the orders that were searched is one.", "The remaining notes are on the crystal's structure and ground state.", "Another structure of this formula, one built by analogy with a form of MgNi₂Ga, in space group Fm-3m, lies 9 meV per atom below the crystal.", "In its magnetic order, a distortion strains the crystal by up to 2.0%, which is averaged out in the structure that is given."]}}